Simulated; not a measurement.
{"formula": "Ba4U3S10", "space_group": "I4/mmm", "property": "Bader charges", "method": {"name": "r²SCAN+rVV10, with Bader's analysis of the density", "program": "our DFT code", "known_error": "In our tests on over 100 crystals, our DFT code's and VASP's mean charges of an element differed by 0.01 e in the median, and by about 0.3 e at most, in perchlorates, where our DFT code's match a calculation with all the electrons."}, "notes": ["Sites are numbered by element in the order of the structure's list, and are given only where an element's atoms differ by 0.05 e or more.", "A Bader charge is not an oxidation state: in a salt it's usually smaller, and in an alloy it also counts how the atoms share the space.", "Our own script averages the atoms' charges, and gives any maximum of the density on a bond between two like atoms of a non-metal or metalloid to those atoms.", "Electrons between the atoms, as in an electride, count as an atom's unless the density has a maximum there.", "The values leave out spin–orbit coupling.", "The remaining notes are on the crystal's structure and ground state.", "A partly filled 5f shell has several states in r²SCAN, and a calculation can end in one that is up to 0.1 eV per atom above the lowest, with another gap and another ranking of the magnetic orders.", "The ground state's moments on uranium are the spins alone, without the orbital moments that spin–orbit coupling brings. The real moments on uranium, and their order, may be quite different, or they may vanish.", "r²SCAN puts the filled 5f levels of uranium too high and the empty ones too low, which can close a gap.", "r²SCAN+rVV10 can give a metal moments that are too large, or that the real one lacks, and can choose the wrong order."], "caution": "The crystal's structure or ground state is in some doubt; see the notes after the results.", "values": {"mean_charges_e": {"Ba": 1.57, "U": 2.06, "S": -1.25}, "charges_of_unlike_sites_e": {"Ba1": 1.54, "Ba2": 1.6, "S1": -1.24, "S2": -1.21, "S3": -1.3, "S4": -1.24}, "mean_basin_volumes_Å3": {"Ba": 30.1, "U": 18.5, "S": 32.8}}, "structure": {"cell": {"a": 5.251, "c": 36.525}, "sites": [["Ba", "4e", 0, 0, 0.2998], ["Ba", "4e", 0, 0, 0.4308], ["U", "2a", 0, 0, 0], ["U", "4e", 0, 0, 0.1446], ["S", "4c", 0, 0.5, 0], ["S", "4e", 0, 0, 0.0718], ["S", "4e", 0, 0, 0.2164], ["S", "8g", 0, 0.5, 0.1411]], "relaxed_in": "r²SCAN+rVV10", "starting_structure": "a calculated one from the Alexandria database"}, "ground_state": {"method": "r²SCAN+rVV10", "program": "our DFT code", "energy_above_hull_meV_per_atom": 96, "magnetic_order": "antiferromagnetic", "kind_of_order_is_decided_in_this_method": false}, "notes_on_the_results": {"notes": ["The remaining notes are on the crystal's structure and ground state.", "The magnetic order is undecided, since the lowest states are too close to rank with confidence.", "Spin–orbit coupling takes the ground state's density of states at the Fermi level from 0.38 to 0.18 per eV per atom."]}, "run_times": {"this_property": ["Our DFT code, r²SCAN+rVV10 single point with Bader charges (34 atoms, 84 k-points, spin-polarised): 11 min on 16 vCPUs (Intel Xeon)."]}}